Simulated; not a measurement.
{"formula": "Ga2PoSe2", "space_group": "I4_1md", "property": "relaxed structure and formation energy", "method": {"name": "r²SCAN+rVV10", "program": "our DFT code", "known_error": "On compounds with a large volume per atom in our tests, it missed measured formation enthalpies by 0.06 eV per atom and volumes by 1.7% on average."}, "notes": ["A learned potential took the relaxation's first steps, and DFT finished it. No distortion of lower symmetry was looked for, except any that an order of spins or orbitals brings, so the crystal may be unstable against one.", "The values with spin–orbit coupling rest on a further run, with no atom moved. All the others leave it out. In our tests on six compounds, our DFT code and VASP differed by 0.01 eV per atom on average in the coupling's effect on the formation energy.", "The hull is built from a list of measured and predicted phases of these elements, in the same method. Most of those were relaxed by a learned potential and then loosely by DFT, which in a few left the potential's cell as it was.", "Without spin–orbit coupling, which lowers free atoms of Tl, Pb, Bi and Po, the cohesive energy is too high.", "The density takes Po's mass number as 209.", "Our list of phases has no other structure of this formula, so none was compared.", "Nearly all the compounds of Po from which the hull is built are copies of like elements' compounds, so a missing competing phase is likelier than usual.", "Polonium has no stable isotope, so this crystal is radioactive.", "Without spin–orbit coupling, the gap in r²SCAN+rVV10 of a compound of Pb, Bi or Po can be far wider than the real one, as it is in PbTe and Bi₂Te₃.", "With spin–orbit coupling a gap in r²SCAN+rVV10 is usually too narrow, so it needn't be nearer the real one than the gap without."], "structure": {"cell": {"a": 7.372, "c": 10.564}, "sites": [["Ga", "8b", 0, 0.2228, 0], ["Po", "4a", 0, 0, 0.5886], ["Se", "8b", 0, 0.2519, 0.228]], "relaxed_in": "r²SCAN+rVV10", "before_relaxation": {"source": "a guess, made by putting other elements into another crystal's structure, with its cell estimated from like compounds, by learned potentials and a fit to DFT's volumes", "space_group": "I4_1md", "cell": {"a": 7.412, "c": 10.67}, "sites": [["Ga", "8b", 0, 0.221, 0], ["Po", "4a", 0, 0, 0.5932], ["Se", "8b", 0, 0.2524, 0.2267]]}}, "values": {"formation_energy_eV_per_atom": -0.546, "energy_above_hull_meV_per_atom": 0, "cohesive_energy_eV_per_atom": 3.33, "band_gap_eV": 1.68, "gap_is_direct": false, "least_direct_gap_eV": 1.87, "density_g_per_cm3": 5.86, "volume_Å3_per_atom": 28.71, "magnetic_order": "none", "formation_energy_with_spin_orbit_eV_per_atom": -0.519, "band_gap_with_spin_orbit_eV": 1.31, "least_direct_gap_with_spin_orbit_eV": 1.37, "dimensions_of_bonding": 3, "is_polar": true, "nearest_neighbours_Å": {"Ga–Se": 2.42, "Ga–Po": 2.66}, "neighbours": {"Ga": "3 Se (1 at 2.42 and 2 at 2.47 Å) and 1 Po at 2.66 Å [GaSe₃, with angles of 96 and 99°]", "Po": "2 Ga at 2.66 Å (100° apart)", "Se": "3 Ga (1 at 2.42 and 2 at 2.47 Å)"}, "shortest_distances_of_other_pairs_Å": {"Ga–Ga": 3.29}, "lowest_mixture_of_other_formulas": [{"formula": "GaSe", "space_group": "R3m", "share_of_atoms": 0.8, "formation_energy_eV_per_atom": -0.676, "structure_is_from": "the Materials Project"}, {"formula": "Po", "space_group": "P3_221", "share_of_atoms": 0.2, "formation_energy_eV_per_atom": -0.024, "lies_below_the_elements_reference": true, "structure_is_by_analogy": true}], "energy_above_that_mixture_meV_per_atom": 0}, "notes_on_the_results": {"notes": ["Through its 3 Se, Ga shares an edge with 1 Ga, and corners with 4 Ga (Ga–Se–Ga 99°). That count leaves out Po.", "The formation energy is relative to α-Ga, simple cubic Po and trigonal Se.", "The relaxed crystal is itself among the listed phases, one built by analogy with a form of Ga₂TeSe₂.", "No moments survive from a start with parallel spins.", "The band gap is indirect, from Γ to the zone-boundary point k = (0.5, 0, 0.5). The least direct gap lies at Γ. Here k is in the reciprocal axes of the conventional cell."]}, "run_times": {"relaxation_and_ground_state": ["The learned potential PET-MAD, first guess at the structure, which DFT may not use (10 atoms): 10 s on 4 vCPUs (Intel Xeon).", "Our DFT code, r²SCAN+rVV10 single point, 3 runs (10 atoms): from 10 s (3×3×3 k-mesh) to 31 s (3×3×3 k-mesh, spin-polarised) on 4 vCPUs (AMD EPYC), summing to 59 s.", "Our DFT code, r²SCAN+rVV10 relaxation (10 atoms, 3×3×3 k-mesh, 8 steps): 72 s on 4 vCPUs (AMD EPYC).", "Our DFT code, r²SCAN+rVV10 single point with band energies, 2 runs (10 atoms, 3×3×3 k-mesh): 17 s (bands at 18 k-points) and 63 s (bands at 43 k-points) on 4 vCPUs.", "Our DFT code, r²SCAN+rVV10+SOC single point with band energies, 2 runs (10 atoms, 3×3×3 k-mesh): 26 s (bands at 8 k-points) and 2.6 min (with a search for the band edges over many further k-points) on 16 vCPUs (AMD EPYC).", "Together these used 64 vCPU-minutes."]}}